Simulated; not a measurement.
{"formula": "Na2CaVO(PO4)2", "space_group": "Pnma", "property": "Bader charges", "method": {"name": "r²SCAN+U (U = 1 eV on V), with Bader's analysis of the density", "program": "our DFT code", "known_error": "In our tests on over 100 crystals, our DFT code's and VASP's mean charges of an element differed by 0.01 e in the median, and by about 0.3 e at most, in perchlorates, where our DFT code's match a calculation with all the electrons."}, "notes": ["Sites are numbered by element in the order of the structure's list, and are given only where an element's atoms differ by 0.05 e or more.", "A Bader charge is not an oxidation state: in a salt it's usually smaller, and in an alloy it also counts how the atoms share the space.", "Our own script averages the atoms' charges, and gives any maximum of the density on a bond between two like atoms of a non-metal or metalloid to those atoms.", "The remaining notes are on the crystal's structure and ground state.", "r²SCAN+U can choose the wrong magnetic order, or give one to a crystal that really has none.", "A U can give moments to a compound with one d electron that really has none, as it does the metal SrVO₃, and VO₂, whose ions really pair."], "caution": "The crystal's structure or ground state is in some doubt; see the notes after the results.", "structure": {"cell": {"a": 10.51, "b": 6.565, "c": 10.047}, "sites": [["Na", "8d", 0.2134, 0.003, 0.1343], ["Ca", "4c", 0.0603, 0.25, 0.4109], ["V", "4c", 0.0329, 0.25, 0.8068], ["P", "4c", 0.321, 0.25, 0.9181], ["P", "4c", 0.4098, 0.25, 0.3639], ["O", "4c", 0.1105, 0.25, 0.6682], ["O", "4c", 0.1746, 0.25, 0.9359], ["O", "4c", 0.2745, 0.25, 0.3056], ["O", "4c", 0.3559, 0.25, 0.7697], ["O", "4c", 0.4073, 0.25, 0.5162], ["O", "8d", 0.0122, 0.5646, 0.8088], ["O", "8d", 0.124, 0.564, 0.4883]], "relaxed_in": "r²SCAN+U (U = 1 eV on V)", "starting_structure": "a measured one from the Crystallography Open Database"}, "values": {"mean_charges_e": {"Na": 0.89, "Ca": 1.67, "V": 2.2, "P": 3.87, "O": -1.49}, "charges_of_unlike_sites_e": {"O1": -0.92, "O2": -1.52, "O3": -1.6, "O4": -1.53, "O5": -1.57, "O6": -1.53, "O7": -1.58}, "mean_basin_volumes_Å3": {"Na": 7.9, "Ca": 12.0, "V": 7.4, "P": 2.8, "O": 14.7}}, "ground_state": {"method": "r²SCAN+U", "program": "our DFT code", "energy_above_hull_meV_per_atom": 0, "magnetic_order": "ferromagnetic", "kind_of_order_is_decided_in_this_method": false}, "notes_on_the_results": {"notes": ["The remaining notes are on the crystal's structure and ground state.", "The magnetic order is undecided, since the lowest states are too close to rank with confidence."]}, "run_times": {"this_property": ["Our DFT code, r²SCAN+U single point with Bader charges (60 atoms, 54 k-points, spin-polarised): 85 s on 16 vCPUs (AMD EPYC)."]}}